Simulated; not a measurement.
{"formula": "ZnGa2S4", "space_group": "R-3m", "property": "refractive index and optical absorption", "method": {"name": "r²SCAN+rVV10 by independent particles, moved to HSE06's gap, without excitons, local fields, phonons or spin–orbit coupling", "program": "dft", "known_error": "In our tests on 54 crystals with direct gaps over 1.2 eV, it missed the refractive index measured below the gap by 3% on average, while Abbe numbers were about a quarter too high, and absorption near the edge was often only half the measured."}, "notes": ["Local fields would lower the index and the absorption most for light polarised perpendicular to its layers. In our tests on four layered semiconductors, that index less the one within the layers was 0.2 to 0.6 too high, so a large birefringence may be half the real one, and a small one many times too small or of the wrong sign.", "The onsets share the error of HSE06's gap. In our tests on 150 semiconductors to which it gave 1 to 4 eV, HSE06 missed the measured gap by 0.3 eV on average, and was up to about 1 eV too narrow in ionic ones.", "The remaining notes are on the crystal's structure and ground state.", "The gap in r²SCAN+rVV10 is typically 20 to 30% too narrow, by our tests."], "caution": "The crystal's structure or ground state is in some doubt; see the notes after the results.", "values": {"refractive_index_at_long_wavelengths": 2.44, "electronic_permittivity": 5.95, "refractive_index_at_589_nm": 2.56, "refractive_index_at_589_nm_by_polarisation": {"across c": 2.51, "along c": 2.65}, "birefringence_at_long_wavelengths": 0.123, "birefringence_at_589_nm": 0.141, "abbe_number": null, "onset_of_direct_absorption_at_1_per_μm_eV": 2.7, "onset_above_band_gap_eV": 0.55, "onset_of_direct_absorption_at_10_per_μm_eV": 4.22, "direct_absorption_at_589_nm_per_μm": 0, "efficiency_of_an_ideal_solar_cell_0.5_μm_thick_by_direct_absorption_percent": 7.0}, "structure": {"cell": {"a": 3.662, "c": 36.415}, "sites": [["Zn", "3a", 0, 0, 0], ["Ga", "6c", 0, 0, 0.2378], ["S", "6c", 0, 0, 0.1231], ["S", "6c", 0, 0, 0.2979]], "relaxed_in": "r²SCAN+rVV10", "starting_structure": "a calculated one from the Alexandria database"}, "ground_state": {"method": "r²SCAN+rVV10", "program": "dft", "energy_above_hull_meV_per_atom": 83, "magnetic_order": "none"}, "notes_on_the_results": {"notes": ["Every transition is moved up by 0.64 eV, which makes the least direct gap 2.30 eV, as in HSE06. The band gap in HSE06 is 2.15 eV, and without phonons nothing is absorbed between the two.", "The transition across r²SCAN+rVV10's least direct gap, at Γ, is forbidden or nearly so: its Kane energy 2|p|²/m is under 0.01 eV. The first transition at that point whose mean Kane energy is 1 eV or more lies 0.32 eV higher.", "Direct absorption that is under 1 per μm, but can still matter in a thick piece, begins at the least direct gap of 2.30 eV.", "Some polarisation reaches 1 per μm at 2.68 eV, and at 3.41 eV all of them do, a spread of 0.73 eV. By axis, it is first reached at 2.68 eV across c and 3.41 eV along c.", "Up to 9 eV, the mean ε₂, smoothed by 0.1 eV, has peaks of 8.7 at 5.5 eV, 16 at 6.3 eV and 11 at 8.0 eV.", "The mean index rises by 0.1169 from 656 to 486 nm, for an Abbe number of 13.4, which doesn't count, since the crystal absorbs at or near those wavelengths.", "Sunlight (AM1.5G) offers 11.5 mA/cm² above the band gap of 2.15 eV, of which a film 500 nm thick on a mirror, with no reflection at its front, absorbs 4.2 by direct transitions. With only the radiative loss of a perfect absorber with that gap, a film's efficiency would be 7.0%.", "The remaining notes are on the crystal's structure and ground state.", "The crystal lies 83 meV per atom above another structure of this formula, one from the Materials Project in space group I-4."]}, "run_times": {"this_property": ["HSE06 single point with band energies (7 atoms, 100 k-points, bands at 4 k-points): 14 s on 16 vCPUs (Intel Xeon).", "r²SCAN+rVV10 single point with independent-particle optics (7 atoms, 128 k-points, 59 bands, k·p interpolation between the k-points): 25 s on 4 vCPUs (Intel Xeon).", "r²SCAN+rVV10 single point with independent-particle optics (7 atoms, 128 k-points, 1 k-point for the optics, 12 empty bands): 13 s on 4 vCPUs (Intel Xeon).", "Together these used 6.3 vCPU-minutes."]}}